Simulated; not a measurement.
{"formula": "MnFe4SiB2", "space_group": "I4/mcm", "property": "Raman spectrum", "method": {"name": "harmonic modes at Γ, from force constants by displacements in r²SCAN", "program": "The DFT code, with our own scripts for the modes and their symmetries", "known_error": "In our tests on 8 metals, half of 23 measured Raman lines were met within 2.1%, but three were 13 to 15% off."}, "notes": ["Only a few kinds of bond are examined in naming a mode's motion, so it may also stretch others.", "The lines' areas aren't calculated.", "Scattering by magnons is left out.", "The k-points can move a metal's low modes far: in our tests a denser mesh raised one by half in one metal, and made a large imaginary one real in another.", "The remaining notes are on the crystal's structure and ground state.", "r²SCAN puts the magnetic metals Cr, Fe and Co too low in energy beside many of their compounds, so one that has been made can seem unstable, most of all where that element is among its competing phases.", "r²SCAN can give a metal moments that are too large, or that the real one lacks, and can choose the wrong order."], "caution": "Some of these results are doubtful; see the notes after them.", "structure": {"cell": {"a": 5.557, "c": 10.23}, "sites": [["Mn", "4c", 0, 0, 0], ["Fe", "16l", 0.167, 0.667, 0.1393], ["Si", "4a", 0, 0, 0.25], ["B", "8h", 0.3805, 0.8805, 0]], "relaxed_in": "r²SCAN", "starting_structure": "a calculated one from the Materials Project"}, "values": {"lines_allowed_by_symmetry": 13, "strongest_line_cm-1": null, "strongest_line_percent_of_area": null, "strongest_line_efficiency_1e-9_per_cm_per_sr": null, "total_efficiency_1e-9_per_cm_per_sr": null, "lines": [{"frequency_cm-1": 163, "symmetry": "Eg", "kinetic_energy_and_motion": "Fe 93%"}, {"frequency_cm-1": 207, "symmetry": "A1g", "kinetic_energy_and_motion": "Fe 99%"}, {"frequency_cm-1": 207, "symmetry": "Eg", "kinetic_energy_and_motion": "Fe 86%"}, {"frequency_cm-1": 223, "symmetry": "B2g", "kinetic_energy_and_motion": "Fe 100%"}, {"frequency_cm-1": 253, "symmetry": "Eg", "kinetic_energy_and_motion": "Fe 99%"}, {"frequency_cm-1": 258, "symmetry": "B1g", "kinetic_energy_and_motion": "Fe 99%"}, {"frequency_cm-1": 280, "symmetry": "A1g", "kinetic_energy_and_motion": "Fe 97%"}, {"frequency_cm-1": 284, "symmetry": "B2g", "kinetic_energy_and_motion": "Fe 98%"}, {"frequency_cm-1": 413, "symmetry": "Eg", "kinetic_energy_and_motion": "Si 78%, Fe 20%"}, {"frequency_cm-1": 502, "symmetry": "Eg", "kinetic_energy_and_motion": "B 98%; turns B₂ groups"}, {"frequency_cm-1": 558, "symmetry": "B1g", "kinetic_energy_and_motion": "B 99%; turns B₂ groups"}, {"frequency_cm-1": 593, "symmetry": "A1g", "kinetic_energy_and_motion": "B 96%; stretches B–B"}, {"frequency_cm-1": 594, "symmetry": "B2g", "kinetic_energy_and_motion": "B 98%; stretches B–B"}], "optical_modes_by_where_symmetry_allows_them": {"Raman": "3A1g + 2B1g + 3B2g + 5Eg", "infrared": "4A2u + 7Eu", "neither Raman nor infrared": "2A1u + 3A2g + 3B1u + B2u"}}, "ground_state": {"method": "r²SCAN", "program": "dft", "energy_above_hull_meV_per_atom": 31, "magnetic_order": "ferromagnetic"}, "notes_on_the_results": {"notes": ["In r²SCAN the crystal has no gap, so any laser would be in resonance.", "A separate calculation of its harmonic spectrum, by frozen waves, found no imaginary mode at its own wavevectors."]}, "run_times": {"this_property": ["r²SCAN finite-difference Γ-point phonons with their ground state (16 atoms, 600 k-points, spin-polarised): 19 min on 16 vCPUs (Intel Xeon)."]}}